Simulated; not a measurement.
{"formula": "Ca3Cu", "space_group": "P4/mmm", "property": "Bader charges", "method": {"name": "r²SCAN, with Bader's analysis of the density", "program": "our DFT code", "known_error": "In our tests on over 100 crystals, our DFT code's and VASP's mean charges of an element differed by 0.01 e in the median, and by about 0.3 e at most, in perchlorates, where our DFT code's match a calculation with all the electrons."}, "notes": ["Sites are numbered by element in the order of the structure's list, and are given only where an element's atoms differ by 0.05 e or more.", "A Bader charge is not an oxidation state: in a salt it's usually smaller, and in an alloy it also counts how the atoms share the space.", "Our own script averages the atoms' charges, and gives any maximum of the density on a bond between two like atoms of a non-metal or metalloid to those atoms.", "Electrons between the atoms, as in an electride, count as an atom's unless the density has a maximum there."], "caution": "The crystal's structure or ground state is in some doubt; see the notes after the results.", "values": {"mean_charges_e": {"Ca": 0.65, "Cu": -1.95}, "charges_of_unlike_sites_e": {"Ca1": -0.35, "Ca2": 1.15}, "mean_basin_volumes_Å3": {"Ca": 28.7, "Cu": 41.1}}, "structure": {"cell": {"a": 3.649, "c": 9.55}, "sites": [["Ca", "1a", 0, 0, 0], ["Ca", "2h", 0.5, 0.5, 0.3215], ["Cu", "1b", 0, 0, 0.5]], "relaxed_in": "r²SCAN", "starting_structure": "a calculated one from the Alexandria database"}, "ground_state": {"method": "r²SCAN", "program": "our DFT code", "energy_above_hull_meV_per_atom": 70, "magnetic_order": "none"}, "notes_on_the_results": {"notes": ["The remaining notes are on the crystal's structure and ground state.", "Another structure of this formula, one built by analogy with a form of Ca₃Au, in space group Pnma, lies 40 meV per atom below the crystal."]}, "run_times": {"this_property": ["Our DFT code, r²SCAN single point with Bader charges (4 atoms, 1,620 k-points): 25 s on 4 vCPUs (Intel Xeon)."]}}